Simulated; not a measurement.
{"formula": "SrHfGeO5", "space_group": "C2/c", "property": "electric field gradients and quadrupole couplings", "method": {"name": "r²SCAN", "program": "dft", "known_error": "In our tests on 74 crystals, 83 quadrupole couplings of various elements lay typically 10% from the measured ones, and within 25% four times in five, though small ones can be far off."}, "notes": ["The gradients are for atoms at rest. Vzz is the tensor's principal value of largest size. A coupling is the size of eQVzz/h, for the isotope's tabulated quadrupole moment Q (Stone, IAEA, INDC(NDS)-0833, 2021). A site's number counts its element's sites in the structure's order.", "Spin–orbit coupling is left out, which can move the gradients at and beside Hf. In our tests it moved some heavy elements' by next to nothing, and Bi's in Bi₂Se₃ by over half.", "The remaining notes are on the crystal's structure and ground state.", "The gap in r²SCAN is typically 20 to 30% too narrow, by our tests."], "caution": "Some of these results are doubtful; see the notes after them.", "values": {"sites": {"Sr": {"Vzz_1e21_V_per_m2": 11.8, "asymmetry": 0.62, "isotope": "87Sr", "quadrupole_coupling_size_MHz": 86.8, "highest_NQR_line_MHz": 14.0}, "Hf": {"Vzz_1e21_V_per_m2": -39.2, "asymmetry": 0.26, "isotope": "177Hf", "quadrupole_coupling_size_MHz": 3191, "highest_NQR_line_MHz": 679}, "Ge": {"Vzz_1e21_V_per_m2": 2.03, "asymmetry": 0.81, "isotope": "73Ge", "quadrupole_coupling_size_MHz": 9.61, "highest_NQR_line_MHz": 1.51}, "O1": {"Vzz_1e21_V_per_m2": -0.97, "asymmetry": 0.22, "Vzz_axis": "along c", "isotope": "17O", "quadrupole_coupling_size_MHz": 0.601, "highest_NQR_line_MHz": 0.179}, "O2": {"Vzz_1e21_V_per_m2": 8.87, "asymmetry": 0.04, "Vzz_axis": "towards a neighbouring Ge", "isotope": "17O", "quadrupole_coupling_size_MHz": 5.49, "highest_NQR_line_MHz": 1.65}, "O3": {"Vzz_1e21_V_per_m2": 8.82, "asymmetry": 0.05, "Vzz_axis": "towards a neighbouring Ge", "isotope": "17O", "quadrupole_coupling_size_MHz": 5.46, "highest_NQR_line_MHz": 1.64}}}, "structure": {"cell": {"a": 6.971, "b": 9.315, "c": 7.512, "beta": 113.49}, "sites": [["Sr", "4e", 0, 0.3304, 0.25], ["Hf", "4a", 0, 0, 0], ["Ge", "4e", 0, 0.6827, 0.25], ["O", "4e", 0, 0.074, 0.25], ["O", "8f", 0.1006, 0.2095, 0.6143], ["O", "8f", 0.1856, 0.4344, 0.9128]], "relaxed_in": "r²SCAN", "starting_structure": "a calculated one from the Alexandria database"}, "ground_state": {"method": "r²SCAN", "program": "dft", "energy_above_hull_meV_per_atom": 0, "magnetic_order": "none"}, "notes_on_the_results": {"notes": ["By Löwdin's projections, O1's p orbital along the axis of Vzz holds 1.66 electrons, and the two across it 1.67 each on average; O2's p orbital along the axis of Vzz holds 1.54 electrons, and the two across it 1.75 each on average; O3's p orbital along the axis of Vzz holds 1.54 electrons, and the two across it 1.76 each on average. These counts move charge from anions to cations, so they compare only between sites with like neighbours, and to about 0.03 electron. In our tests such counts followed large changes of a gradient, but not always those of about 10%.", "Where the asymmetry is near 1, Vzz's sign and axis say little."]}, "run_times": {"this_property": ["r²SCAN single point with electric field gradients (16 atoms, 175 k-points): 9 s on 16 vCPUs (AMD EPYC).", "r²SCAN single point (16 atoms, 175 k-points): 10 s on 16 vCPUs (AMD EPYC).", "Together these used 5.1 vCPU-minutes."]}}